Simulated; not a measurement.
{"formula": "TlCuZrSe3", "space_group": "Cmcm", "property": "quasiparticle band gap", "method": {"name": "G₀W₀ from r²SCAN with the DFT code's correction for the incomplete basis, without phonons or spin–orbit coupling, but for the values that name the coupling", "program": "The DFT code, with the basis correction from", "known_error": "In our tests on 40 compounds of Cu, G₀W₀ from r²SCAN with the basis correction and the self-energy's diagonal alone missed 26 measured band gaps by 0.3 eV on average (by 14% in the median) and by 0.8 at worst, and was too wide in 6 and too narrow in 20. It lay from 0.19 eV below to 0.78 eV above the 14 measured optical gaps, which excitons can lower, and differed from them by 7% in the median. Spin–orbit coupling was included in those tests."}, "notes": ["For the gap with spin–orbit coupling, each band edge is moved as the coupling moves it in r²SCAN.", "Coordinates of k are in the reciprocal axes of the conventional cell."], "caution": "Some of these results are doubtful; see the notes after them.", "structure": {"cell": {"a": 3.872, "b": 14.686, "c": 10.185}, "sites": [["Tl", "4c", 0, 0.2509, 0.25], ["Cu", "4c", 0, 0.5356, 0.25], ["Zr", "4a", 0, 0, 0], ["Se", "4c", 0, 0.9341, 0.25], ["Se", "8f", 0, 0.3749, 0.552]], "relaxed_in": "r²SCAN", "starting_structure": "a calculated one from the Materials Project"}, "values": {"band_gap_eV": 1.1, "gap_type": "indirect, but nearly direct", "valence_top_at": "zone-boundary point k = (0, 1, 0)", "conduction_bottom_at": "Γ", "least_direct_gap_eV": 1.13, "least_direct_gap_at": "Γ", "numerical_error_eV": 0.25, "quasiparticle_weight_at_valence_top": 0.72, "quasiparticle_weight_at_conduction_bottom": 0.74, "gap_between_the_same_states_in_r²SCAN_eV": 0.54, "gap_between_the_same_states_with_bare_exchange_eV": 8.8, "band_gap_with_spin_orbit_eV": 1.06, "least_direct_gap_with_spin_orbit_eV": 1.09}, "ground_state": {"method": "r²SCAN", "program": "dft", "energy_above_hull_meV_per_atom": 0, "band_gap_eV": 0.54, "band_gap_with_spin_orbit_eV": 0.5, "magnetic_order": "none"}, "notes_on_the_results": {"notes": ["Other k-points, in another valley or along a flat band, lie so near an edge in energy that whether the gap is direct is too close to tell. Taken at face value, the valence band is 0.03 eV lower at Γ than at the zone-boundary point k = (0, 1, 0).", "On 48 k-points, with the screening and the empty bands cut off at 100 eV, G₀W₀'s gap is an unconverged 0.78 eV between the final edge states. Extrapolating the mesh, from 24 and 48 points, changes that by +0.02 eV. The DFT code's own correction for the incomplete basis, taken from two further runs on that finer mesh, one without it and one with it and with the program's own choice of bands and screening cutoff, changes it by +0.30 eV. The numerical error is about ±0.25 eV, mostly from the basis. The basis's share of that error isn't measured for this crystal, but is taken as 40% of the correction, and at least 0.25 eV.", "The compact d levels of Cu converge very slowly with the basis in GW, so where they form a band edge, the gap rests on the DFT code's correction for that basis, and may be off by a few tenths of an eV.", "With the coupling, r²SCAN's least direct gap is 0.54 eV. Its bands are taken not to be inverted, since the states on the gap's two sides don't exchange their weights on the elements.", "As is usual, this G₀W₀ takes only the self-energy's diagonal, and linearises the quasiparticle equation. The weights Z are from the runs without the basis correction.", "The DFT code gives the quasiparticle levels and their correction for the basis, and our own scripts extrapolate them in k-points and interpolate them onto a denser mesh of k-points."]}, "run_times": {"this_property": ["G₀W₀@r²SCAN quasiparticle energies with their ground state, 2 runs (12 atoms, 749 bands, 100 eV screening cutoff): 32 s (24 k-points) and 40 s (48 k-points) on 16 vCPUs.", "r²SCAN single point with band energies, 2 runs (12 atoms): 15 s (81 k-points, bands at 9 k-points) and 17 s (96 k-points, bands at 11 k-points) on 4 vCPUs (Intel Xeon).", "G₀W₀@r²SCAN quasiparticle energies without the basis correction, with their ground state (12 atoms, 48 k-points, 749 bands, 100 eV screening cutoff): 6.0 min on 4 vCPUs (Intel Xeon).", "G₀W₀@r²SCAN quasiparticle energies with the basis correction, with their ground state (12 atoms, 48 k-points, 480 bands, 100 eV screening cutoff): 3.8 min on 4 vCPUs (Intel Xeon).", "r²SCAN+SOC single point with band energies, 2 runs (12 atoms, 81 k-points): 24 s (with a search for the band edges over many further k-points) and 26 s (bands at 9 k-points) on 16 vCPUs (Intel Xeon).", "Together these used 74 vCPU-minutes."]}}